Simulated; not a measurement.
{"formula": "Mg17Al12", "space_group": "I-43m", "property": "Bader charges", "method": {"name": "r²SCAN, with Bader's analysis of the density", "program": "our DFT code", "known_error": "In our tests on over 100 crystals, our DFT code's and VASP's mean charges of an element differed by 0.01 e in the median, and by about 0.3 e at most, in perchlorates, where our DFT code's match a calculation with all the electrons."}, "notes": ["Sites are numbered by element in the order of the structure's list, and are given only where an element's atoms differ by 0.05 e or more.", "A Bader charge is not an oxidation state: in a salt it's usually smaller, and in an alloy it also counts how the atoms share the space.", "Our own script averages the atoms' charges, and gives any maximum of the density on a bond between two like atoms of a non-metal or metalloid to those atoms.", "Electrons between the atoms, as in an electride, count as an atom's unless the density has a maximum there."], "values": {"mean_charges_e": {"Mg": 1.37, "Al": -1.94}, "charges_of_unlike_sites_e": {"Mg1": 1.5, "Mg2": 1.37, "Mg3": 1.35}, "mean_basin_volumes_Å3": {"Mg": 8.3, "Al": 35.9}}, "structure": {"cell": {"a": 10.459}, "sites": [["Mg", "2a", 0, 0, 0], ["Mg", "8c", 0.1726, 0.1726, 0.1726], ["Mg", "24g", 0.1432, 0.1432, 0.4592], ["Al", "24g", 0.0907, 0.0907, 0.7237]], "relaxed_in": "r²SCAN", "starting_structure": "a calculated one from the Materials Project"}, "ground_state": {"method": "r²SCAN", "program": "our DFT code", "energy_above_hull_meV_per_atom": 1, "magnetic_order": "none"}, "run_times": {"this_property": ["Our DFT code, r²SCAN single point with Bader charges (29 atoms, 6×6×6 k-mesh): 19 s on 16 vCPUs (AMD EPYC)."]}}